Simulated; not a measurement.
{"formula": "CaYP7O20", "space_group": "C2/c", "property": "orbital make-up of the electronic states", "method": {"name": "r²SCAN, with Löwdin's projections of the states", "program": "our DFT code", "known_error": "In our tests on 61 crystals, our DFT code and VASP agreed within 0.05 eV on a centre and 1 point on a share nine times in ten, but another choice of orbitals often changes a share by 10 to 60% of itself, and typically moves a centre by 0.1 eV, or by 0.3 for an early metal's d and 0.7 for a metal's p."}, "notes": ["Our DFT code projects the states on free atoms' orbitals, made orthogonal by Löwdin's method, and our own script averages over energy, so counts and shares are approximate.", "A shell's centre is the mean energy of the middle 80% of its filled states, over all its element's atoms, and its marks are the means around their 10% and 90% points. Its count includes its share of the bonds, so a formally empty shell has one too.", "Energies are from the valence-band top, and states are counted down to −12 eV. A shell may have gaps between its marks, so its centre is a mean and needn't be a level. Weight in a distant band can pull a mark far out, and the centre too.", "The shares of the highest filled and the lowest empty state are means over any states that are degenerate with them. Those within 0.3 eV can differ, since a flatter band nearby can outweigh that state.", "The empty d shell of Ca is projected on for the shares, and not for the counts.", "The d shells of Ca and Y are wide enough to take in part of the neighbours' states, so their weight in the filled states can be too high.", "The remaining notes are on the crystal's structure and ground state.", "The gap in r²SCAN is typically 20 to 30% too narrow, by our tests."], "caution": "Some of these results are doubtful; see the notes after them.", "structure": {"cell": {"a": 24.846, "b": 6.9, "c": 10.728, "beta": 107.54}, "sites": [["Ca", "4a", 0, 0, 0], ["Y", "4c", 0.25, 0.25, 0], ["P", "4e", 0, 0.6428, 0.25], ["P", "8f", 0.0874, 0.3683, 0.2424], ["P", "8f", 0.1401, 0.121, 0.4617], ["P", "8f", 0.1784, 0.4273, 0.6702], ["O", "8f", 0.0112, 0.2581, 0.6392], ["O", "8f", 0.0521, 0.4922, 0.3123], ["O", "8f", 0.0558, 0.217, 0.156], ["O", "8f", 0.0818, 0.0658, 0.4504], ["O", "8f", 0.1155, 0.4795, 0.6721], ["O", "8f", 0.139, 0.296, 0.3589], ["O", "8f", 0.1691, 0.2242, 0.5994], ["O", "8f", 0.1817, 0.024, 0.9449], ["O", "8f", 0.1957, 0.426, 0.0887], ["O", "8f", 0.2148, 0.3954, 0.8062]], "relaxed_in": "r²SCAN", "starting_structure": "a calculated one from the Materials Project"}, "values": {"filled_shells": {"Y 4d": {"electrons_per_atom": 1.1, "centre_eV": -3.54, "lower_mark_eV": -6.1, "upper_mark_eV": -1.2}, "P 3p": {"electrons_per_atom": 1.1, "centre_eV": -5.79, "lower_mark_eV": -10.2, "upper_mark_eV": -1.7}, "O 2p": {"electrons_per_atom": 5.0, "centre_eV": -2.86, "lower_mark_eV": -7.4, "upper_mark_eV": -0.5}}, "shares_within_0.3_eV_of_the_valence_band_top_percent": {"O 2p": 97, "P 3p": 1, "the rest": 2}, "shares_within_0.3_eV_of_the_conduction_band_bottom_percent": {"O 2p": 4, "P 3p": 1, "the rest": 94}, "shares_of_the_highest_filled_state_percent": {"O 2p": 96, "P 3p": 1, "Ca 3d": 1, "the rest": 2}, "shares_of_the_lowest_empty_state_percent": {"O 2p": 3, "P 3p": 1, "the rest": 96}}, "ground_state": {"method": "r²SCAN", "program": "our DFT code", "energy_above_hull_meV_per_atom": 3, "magnetic_order": "none"}, "notes_on_the_results": {"notes": ["What a shell has below the lowest energy that is counted, as in the 2s bands of N, O and F, is left out, so its count can be short. That limit may run through a band here, so the marks and centres of P 3p may depend on it.", "The rest of the states lies in shells that aren't named, such as most elements' outer s, or in no orbital, as between the atoms. At the conduction-band bottom it is so large that the named shells are a poor description. Most metals' empty p shells aren't projected on, so their neighbours' counts and shares take in part of that weight."]}, "run_times": {"this_property": ["Our DFT code, r²SCAN single point with density of states, 2 runs (58 atoms, 48 k-points, 486-point k-mesh for the density of states): 4.4 to 6.1 min each on 16 vCPUs (AMD EPYC).", "Of these, the runs added for the analysis of the shells (methods run: r²SCAN) used 70 vCPU-minutes.", "Of these, the runs added for the analysis of the band edges (methods run: r²SCAN) used 98 vCPU-minutes.", "A calculation may also rest on runs that weren't added for it."]}}